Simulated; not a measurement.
{"formula": "Ag2GaCrF8", "space_group": "Cmmm", "property": "effective masses", "method": {"name": "r²SCAN+U without spin–orbit coupling or phonons, as the bare bands' conductivity masses, averaged over each edge's carriers at 300 K", "program": "The DFT code and BoltzTraP2 26.3.1"}, "notes": ["A carrier's mass is the harmonic mean over directions.", "The distance to the next band is the least at one k-point, among the states within 0.1 eV of the edge.", "A density-of-states mass is that of one band with both spins which would hold as many carriers.", "The moments are held in their order, which a real crystal may have lost at 300 K. Another order, even of nearly the same energy, can halve or double a heavy mass.", "Values are capped at 50 mₑ. A heavier mass is only rough, and the interpolation's noise can make it far too light.", "These masses can depend strongly on the U, and with the same U two codes differed by a quarter in one of our tests. Real carriers in such a crystal may hop as small polarons, which are left out.", "The remaining notes are on the crystal's structure and ground state.", "In our tests on five chlorides and bromides, the gap in r²SCAN with a U was up to 1.5 eV too narrow. We have tested no fluoride, whose gap may be several eV too narrow.", "r²SCAN+U can choose the wrong magnetic order, or give one to a crystal that really has none."], "caution": "Some of these results are doubtful; see the notes after them.", "values": {"electron_mass_mₑ": 0.61, "electron_masses_by_direction_mₑ": {"along a": 0.54, "along c": 0.64, "along b": 0.67}, "electron_density_of_states_mass_mₑ": 0.44, "effective_density_of_conduction_states_at_300_K_per_cm3": 7.3e+18, "conduction_bottom_at": "Γ", "distance_to_the_next_conduction_band_of_its_spin_eV": 0.38, "distance_to_the_conduction_bottom_of_the_other_spin_eV": 0.04, "hole_mass_mₑ": 4.8, "hole_masses_by_direction_mₑ": {"along a": 2.6, "along c": 4.2, "along b": "over 50"}, "hole_density_of_states_mass_mₑ": 6.2, "effective_density_of_valence_states_at_300_K_per_cm3": 3.8e+20, "valence_top_at": "Γ", "distance_to_the_next_valence_band_of_its_spin_eV": 0.13, "distance_to_the_valence_top_of_the_other_spin_eV": 0.19}, "structure": {"cell": {"a": 7.411, "b": 7.565, "c": 6.04}, "sites": [["Ag", "4k", 0, 0, 0.2482], ["Ga", "2b", 0.5, 0, 0], ["Cr", "2c", 0.5, 0, 0.5], ["F", "4g", 0.2543, 0, 0], ["F", "4h", 0.247, 0, 0.5], ["F", "8n", 0, 0.3353, 0.2504]], "relaxed_in": "r²SCAN+U (U = 1 eV on Cr)", "starting_structure": "a calculated one from the Alexandria database"}, "ground_state": {"method": "r²SCAN+U", "program": "dft", "energy_above_hull_meV_per_atom": 64, "magnetic_order": "ferromagnetic", "kind_of_order_is_decided_in_this_method": false}, "notes_on_the_results": {"notes": ["Holes, whose edge lies at Γ: 2.58 mₑ along a, 4.15 along c and 1200 along b, with a harmonic mean of 4.76. Their density-of-states mass, that of one band with both spins which would hold as many carriers as all their valleys do, is 6.15 mₑ. At the edge's own wavevector, the next band of its spin lies 0.26 eV lower. Among the states within 0.1 eV of the edge, that vertical distance falls to about 0.13 eV. The other spin's edge lies about 0.19 eV lower.", "The remaining notes are on the crystal's structure and ground state.", "The magnetic order is undecided, since the lowest states are too close to rank with confidence.", "The gap depends on the order: in r²SCAN+U and on the same k-points, another state, with opposed spins and no net moment, has a gap that is 0.11 eV wider."], "on_the_method": {"known_error": "We have no test on magnets or on bands as narrow as its holes', whose masses depend strongly on the functional and the U, and whose real carriers often hop as small polarons."}}, "run_times": {"this_property": ["r²SCAN+U single point with band energies, 6 runs (12 atoms, 256 k-points, spin-polarised): from 10 s (bands at 1 k-point) to 24 s (bands at 320 k-points) on 16 vCPUs (AMD EPYC), summing to 1.8 min.", "BoltzTraP2, band interpolation and Boltzmann transport (12 atoms, 11 bands, 445 irreducible k-points): 7 s on 4 vCPUs (AMD EPYC).", "Together these used 30 vCPU-minutes."]}}